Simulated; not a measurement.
{"formula": "SrMnOS", "space_group": "Pnma", "property": "effective masses", "method": {"name": "r²SCAN without spin–orbit coupling or phonons, as the bare bands' conductivity masses, averaged over each edge's carriers at 300 K", "program": "The DFT code and BoltzTraP2 26.3.1", "known_error": "We have no test on magnets or on bands as narrow as its holes', whose masses depend strongly on the functional, and whose real carriers often hop as small polarons."}, "notes": ["A carrier's mass is the harmonic mean over directions.", "The distance to the next band is the least at one k-point, among the states within 0.1 eV of the edge.", "The moments are held in their order, which a real crystal may have lost at 300 K. Another order, even of nearly the same energy, can halve or double a heavy mass.", "The remaining notes are on the crystal's structure and ground state.", "r²SCAN can choose the wrong magnetic order, or give one to a crystal that really has none."], "caution": "The crystal's structure or ground state is in some doubt; see the notes after the results.", "structure": {"cell": {"a": 6.007, "b": 3.962, "c": 13.535}, "sites": [["Sr", "4c", 0.2513, 0.25, 0.0924], ["Mn", "4c", 0.3284, 0.25, 0.8132], ["O", "4c", 0.1601, 0.25, 0.6896], ["S", "4c", 0.2548, 0.25, 0.4156]], "relaxed_in": "r²SCAN", "starting_structure": "a calculated one from the Open Quantum Materials Database"}, "values": {"electron_mass_mₑ": 0.51, "electron_masses_by_direction_mₑ": {"along b": 0.49, "along c": 0.5, "along a": 0.55}, "electron_density_of_states_mass_mₑ": 0.49, "effective_density_of_conduction_states_at_300_K_per_cm3": 8.7e+18, "distance_to_the_next_conduction_band_of_its_spin_eV": 0.02, "hole_mass_mₑ": 7.2, "hole_masses_by_direction_mₑ": {"along a": 5.2, "along b": 8.9, "along c": 9.0}, "hole_density_of_states_mass_mₑ": 9.8, "effective_density_of_valence_states_at_300_K_per_cm3": 7.7e+20, "distance_to_the_next_valence_band_of_its_spin_eV": 0.0}, "ground_state": {"method": "r²SCAN", "program": "dft", "energy_above_hull_meV_per_atom": 4, "magnetic_order": "antiferromagnetic"}, "notes_on_the_results": {"notes": ["The magnetic cell is twice as large as the crystal's primitive cell. That folds the bands, so the next band can be the same one, brought from another wavevector.", "The remaining notes are on the crystal's structure and ground state.", "Without a U, the gap in r²SCAN of a compound with moments on an open d shell can be several times too narrow."]}, "run_times": {"this_property": ["r²SCAN single point with band energies, 9 runs (32 atoms, 60 k-points, spin-polarised): from 26 s (bands at 1 k-point) to 2.0 min (bands at 254 k-points) on 16 vCPUs, summing to 12 min.", "BoltzTraP2, band interpolation and Boltzmann transport (32 atoms, 36 bands, 526 irreducible k-points): 24 s on 4 vCPUs (AMD EPYC).", "Together these used 3.3 vCPU-hours."]}}